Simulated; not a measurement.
{"formula": "CdSbS2Cl", "space_group": "Pnma", "property": "point defect", "of": {"defect": "Sn on Sb's site"}, "method": {"name": "HSE06 supercell at one k-point, with the atoms held where r²SCAN left them after a search in PBEsol, and corrected for its size", "program": "VASP 6.6.1, with our DFT code for the band gap and the permittivities, and pydefect 0.10.1 for the correction"}, "notes": ["Charges from +1 to −1 were calculated, in a supercell of 60 atoms whose images lie 9.7 Å apart. There, at one mean-value k-point, away from Γ, VASP relaxed nine defect structures with PBEsol, and then, with r²SCAN, the best at each charge that the defect held. A relaxation stops, often at its first step in the second functional, once it is predicted to gain under 4 meV more in the first or 8 meV in the second, and that gain is counted. One that runs out of steps may have up to 50 meV left. The size correction (after Kumagai and Oba) uses a static permittivity of 14 to 63 by axis.", "Only the nearest neighbours are listed, so longer bonds may be left out.", "The remaining notes are on the crystal's structure and ground state.", "The gap in r²SCAN is typically 20 to 30% too narrow, by our tests."], "caution": "Some of these results are doubtful; see the notes after them.", "structure": {"cell": {"a": 9.689, "b": 3.923, "c": 12.589}, "sites": [["Cd", "4c", -0.0029, 0.25, 0.2321], ["Sb", "4c", 0.316, 0.25, 0.9654], ["S", "4c", 0.0516, 0.25, 0.6104], ["S", "4c", 0.2392, 0.25, 0.3324], ["Cl", "4c", 0.431, 0.25, 0.6084]], "relaxed_in": "r²SCAN", "starting_structure": "a measured one from the Crystallography Open Database"}, "values": {"host_band_gap_eV": 2.41, "stable_charges": [1, -1], "transition_levels": [{"charges": "+1/-1", "above_valence_band_eV": 0.9, "below_conduction_band_eV": 1.51}]}, "ground_state": {"method": "r²SCAN", "program": "our DFT code", "energy_above_hull_meV_per_atom": 0, "magnetic_order": "none"}, "notes_on_the_results": {"notes": ["VASP then ran HSE06 on four of the defect's structures and on the perfect cell, with the atoms held. Those are the states that were stable in r²SCAN or might become so, and the hybrid hasn't tested any other charge. The valence-band top is the perfect cell's highest level, moved by r²SCAN's step from its k-point to the true top, and the gap of 2.4 eV is HSE06's by our DFT code. These values leave out spin–orbit coupling, which narrows the ground state's gap by 0.06 eV.", "As the Fermi level rises through the gap, the defect's charge goes from +1 to −1. (+1/−1) lies 0.90 eV above the valence-band top and 1.51 eV below the conduction-band bottom. It takes more than one electron at once (negative U), and there the charge 0 lies 0.11 eV higher.", "Counting from the valence-band top, the study from r²SCAN's energies, in the same gap, has (+1/−1) at 0.89 eV.", "At a charge of −1, it has 5 S at 2.67 to 3.04 Å, where Sb had 5 S at 2.47 to 2.97 Å. At a charge of +1, it has 5 S at 2.40 to 2.60 Å, where Sb had 5 S at 2.47 to 2.97 Å, and lies 0.5 Å off the site.", "HSE06 often makes so wide a gap too narrow, by a few tenths of an eV or, in the widest, by over 2 eV, so levels may lie further from one edge or both than is given, and one just inside the true gap may be missed."], "on_the_method": {"known_error": "Twenty donors' levels were 0.13 eV from measured ones on average, but the eight deeper than 0.1 eV were 0.3 off and the worst 1.2."}}, "run_times": {"this_property": ["Our DFT code, r²SCAN single point, 2 runs (20 atoms): 15 s (20 k-points) and 27 s (84 k-points) on 4 vCPUs (AMD EPYC).", "Our DFT code, HSE06 single point with band energies (20 atoms, 24 k-points, bands at 3 k-points): 2.1 min on 32 vCPUs (AMD EPYC).", "Our DFT code, r²SCAN single point with band energies (20 atoms, 48 k-points, bands at 4 k-points): 20 s on 4 vCPUs (AMD EPYC).", "Our DFT code, r²SCAN DFPT Γ-point phonons, permittivity and Born charges with their ground state (20 atoms, 40 k-points, further k-points of its own for the field's response): 2.2 min on 16 vCPUs (AMD EPYC).", "pydefect, finite-size charge corrections, 17 runs: 2 to 4 s each on 4 vCPUs (AMD EPYC), summing to 46 s.", "Its runs, timed or not, include those on the perfect crystal, and the semilocal search for the defect's structures."]}}